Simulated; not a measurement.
{"series": "on α-cristobalite SiO₂(101) with 4.9 single silanols per nm²: first SnCl₄ binds at O–H and loses Cl as HCl; then H₂O replaces the grafted group's Cl with OH, releasing HCl (three times); and in this step MMe₃ binds at the grafted group's O–H and loses Me as CH₄", "what_changes": "the central atom M", "about": "These values are gathered from the members' own records, and the series may have further members that aren't given here. A pair of members is compared in the methods that have both. The methods disagree on it if two put it in opposite orders, each by more than any stated margin, and it's otherwise too close to tell if one is within that margin. Signs are counted likewise. A percentage is null where the mean size is within the margin. Agreement between methods doesn't show that they're right.", "quantities": [{"quantity": "the barrier from the lowest earlier minimum on the surface to the saddle, in eV", "methods_and_checks": [{"for": ["Al (monomer)", "Ga"], "about": "Plane-wave PAW DFT on slabs in VASP 6.6.1, with no zero-point terms. A learned potential proposed the structures, r²SCAN+rVV10 converged them, and any other method is a single point on those. This sort of step missed our check against measurements. Against 4 measured apparent activation energies, of silanes with silica's OH and of water with Al–CH₃, with zero-point terms added, r²SCAN+rVV10 was off by 0.27 eV on average (31% of their mean size), and too low in 2. On the same structures the error was 0.26 eV (30%) in HSE06-D3(BJ), 0.28 eV (33%) in rev-vdW-DF2, 0.48 eV (56%) in RPBE. Of 5 differences over 0.3 eV between those cases, r²SCAN+rVV10 had the right sign in 3, and was off by 0.45 eV (55%) on average. One reference was measured in supercritical CO₂, and one is our slope through two measured rates. No barrier of a metal precursor, or on a nitride, was checked. As a rough test of energies, one molecule's ligand exchanges in r²SCAN+rVV10 released this share of a whole cycle's measured heat, which includes the film's condensation: 72% for Al₂O₃. These checks, and any counts of repeated searches, are from calculations in our DFT code, another code. On our DFT code's structures for 81 cases, VASP's barriers and energies differed from that code's by a mean 0.016 eV in r²SCAN+rVV10 (1.4% of their mean size), by 0.009 eV or less in HSE06-D3(BJ) and RPBE (under 1%), and by 0.031 eV in rev-vdW-DF2 (3%). In the 38 quickest of 64 cases that were repeated whole, r²SCAN+rVV10's values differed by a median 0.013 eV (1%). But three of those searches ended with another path or site, and had values up to fourfold, or 1.5 eV, apart. RPBE has no dispersion term, so can put a state that dispersion binds, as it does a large adsorbed molecule, far too high. The methods' agreement is therefore also counted without it."}, {"for": ["In"], "about": "Plane-wave PAW DFT on slabs in VASP 6.6.1, with no zero-point terms. A learned potential proposed the structures, r²SCAN+rVV10 converged them, and any other method is a single point on those. This sort of step missed our check against measurements. Against 4 measured apparent activation energies, of silanes with silica's OH and of water with Al–CH₃, with zero-point terms added, r²SCAN+rVV10 was off by 0.27 eV on average (31% of their mean size), and too low in 2. On the same structures the error was 0.26 eV (30%) in HSE06-D3(BJ), 0.28 eV (33%) in rev-vdW-DF2, 0.48 eV (56%) in RPBE. Of 5 differences over 0.3 eV between those cases, r²SCAN+rVV10 had the right sign in 3, and was off by 0.45 eV (55%) on average. One reference was measured in supercritical CO₂, and one is our slope through two measured rates. No barrier of a metal precursor, or on a nitride, was checked. As a rough test of energies, one molecule's ligand exchanges in r²SCAN+rVV10 released this share of a whole cycle's measured heat, which includes the film's condensation: 72% for Al₂O₃. These checks, and any counts of repeated searches, are from calculations in our DFT code, another code. On our DFT code's structures for 81 cases, VASP's barriers and energies differed from that code's by a mean 0.016 eV in r²SCAN+rVV10 (1.4% of their mean size), by 0.009 eV or less in HSE06-D3(BJ) and RPBE (under 1%), and by 0.031 eV in rev-vdW-DF2 (3%). In the 38 quickest of 64 cases that were repeated whole, r²SCAN+rVV10's values differed by a median 0.013 eV (1%). But three of those searches ended with another path or site, and had values up to fourfold, or 1.5 eV, apart. RPBE has no dispersion term, so can put a state that dispersion binds, as it does a large adsorbed molecule, far too high. The methods' agreement is therefore also counted without it. A value “on a cluster” is a hybrid's on the slab, corrected to the named method on a cluster that is cut from it, and so isn't independent of that hybrid's."}], "members": [{"member": "Al (monomer)", "note": "Its own record lists a doubt. It counts from a metastable hydroxide, unlike some other steps on grafted hydroxides, so a difference from those can be that of their forms. In such a lowest product the bridging O usually keeps an H, and the graft can gain a further bond to the surface, which the value includes.", "r²SCAN+rVV10": 0.57, "HSE06-D3(BJ)": 0.61, "rev-vdW-DF2": 0.46, "RPBE": 0.19}, {"member": "Ga", "note": "Its own record lists a doubt. It counts from a metastable hydroxide, unlike some other steps on grafted hydroxides, so a difference from those can be that of their forms. In such a lowest product the bridging O usually keeps an H, and the graft can gain a further bond to the surface, which the value includes.", "r²SCAN+rVV10": 0.76, "HSE06-D3(BJ)": 0.82, "rev-vdW-DF2": 0.64, "RPBE": 0.46}, {"member": "In", "note": "Its own record lists a doubt. It counts from a metastable hydroxide, unlike some other steps on grafted hydroxides, so a difference from those can be that of their forms. In such a lowest product the bridging O usually keeps an H, and the graft can gain a further bond to the surface, which the value includes.", "r²SCAN+rVV10": 0.64, "HSE06-D3(BJ)": 0.64, "rev-vdW-DF2": 0.5, "RPBE": 0.49, "ωB97M-V on a cluster": 0.87}], "agreement": {"margin": 0.03, "all methods but RPBE and ωB97M-V on a cluster": {"on_each_member's_sign": {"agree": 3, "disagree": 0}, "on_each_pair's_order": {"agree": 2, "disagree": 0, "too_close_to_tell": 1}}, "all methods": {"on_each_member's_sign": {"agree": 3, "disagree": 0}, "on_each_pair's_order": {"agree": 1, "disagree": 0, "too_close_to_tell": 2}}, "HSE06-D3(BJ) against r²SCAN+rVV10": {"on_each_member's_sign": {"agree": 3, "disagree": 0}, "on_each_pair's_order": {"agree": 2, "disagree": 0, "too_close_to_tell": 1}, "mean_difference": 0.0333, "mean_absolute_difference_as_percent_of_the_mean_size": 5.1, "mean_absolute_difference_in_changes_between_members_as_percent_of_their_mean_size": 31.6}, "rev-vdW-DF2 against r²SCAN+rVV10": {"on_each_member's_sign": {"agree": 3, "disagree": 0}, "on_each_pair's_order": {"agree": 3, "disagree": 0}, "mean_difference": -0.123, "mean_absolute_difference_as_percent_of_the_mean_size": 18.8, "mean_absolute_difference_in_changes_between_members_as_percent_of_their_mean_size": 15.8}, "RPBE against r²SCAN+rVV10": {"on_each_member's_sign": {"agree": 3, "disagree": 0}, "on_each_pair's_order": {"agree": 2, "disagree": 0, "too_close_to_tell": 1}, "mean_difference": -0.277, "mean_absolute_difference_as_percent_of_the_mean_size": 42.1, "mean_absolute_difference_in_changes_between_members_as_percent_of_their_mean_size": 121.1}}}, {"quantity": "the largest rise on the whole way from the reactants to the products, any desorption included, in eV", "methods_and_checks": [{"for": ["Al (monomer)", "Ga"], "about": "Plane-wave PAW DFT on slabs in VASP 6.6.1, with no zero-point terms. A learned potential proposed the structures, r²SCAN+rVV10 converged them, and any other method is a single point on those. This sort of step missed our check against measurements. Against 4 measured apparent activation energies, of silanes with silica's OH and of water with Al–CH₃, with zero-point terms added, r²SCAN+rVV10 was off by 0.27 eV on average (31% of their mean size), and too low in 2. On the same structures the error was 0.26 eV (30%) in HSE06-D3(BJ), 0.28 eV (33%) in rev-vdW-DF2, 0.48 eV (56%) in RPBE. Of 5 differences over 0.3 eV between those cases, r²SCAN+rVV10 had the right sign in 3, and was off by 0.45 eV (55%) on average. One reference was measured in supercritical CO₂, and one is our slope through two measured rates. No barrier of a metal precursor, or on a nitride, was checked. As a rough test of energies, one molecule's ligand exchanges in r²SCAN+rVV10 released this share of a whole cycle's measured heat, which includes the film's condensation: 72% for Al₂O₃. These checks, and any counts of repeated searches, are from calculations in our DFT code, another code. On our DFT code's structures for 81 cases, VASP's barriers and energies differed from that code's by a mean 0.016 eV in r²SCAN+rVV10 (1.4% of their mean size), by 0.009 eV or less in HSE06-D3(BJ) and RPBE (under 1%), and by 0.031 eV in rev-vdW-DF2 (3%). In the 38 quickest of 64 cases that were repeated whole, r²SCAN+rVV10's values differed by a median 0.013 eV (1%). But three of those searches ended with another path or site, and had values up to fourfold, or 1.5 eV, apart. RPBE has no dispersion term, so can put a state that dispersion binds, as it does a large adsorbed molecule, far too high. The methods' agreement is therefore also counted without it."}, {"for": ["In"], "about": "Plane-wave PAW DFT on slabs in VASP 6.6.1, with no zero-point terms. A learned potential proposed the structures, r²SCAN+rVV10 converged them, and any other method is a single point on those. This sort of step missed our check against measurements. Against 4 measured apparent activation energies, of silanes with silica's OH and of water with Al–CH₃, with zero-point terms added, r²SCAN+rVV10 was off by 0.27 eV on average (31% of their mean size), and too low in 2. On the same structures the error was 0.26 eV (30%) in HSE06-D3(BJ), 0.28 eV (33%) in rev-vdW-DF2, 0.48 eV (56%) in RPBE. Of 5 differences over 0.3 eV between those cases, r²SCAN+rVV10 had the right sign in 3, and was off by 0.45 eV (55%) on average. One reference was measured in supercritical CO₂, and one is our slope through two measured rates. No barrier of a metal precursor, or on a nitride, was checked. As a rough test of energies, one molecule's ligand exchanges in r²SCAN+rVV10 released this share of a whole cycle's measured heat, which includes the film's condensation: 72% for Al₂O₃. These checks, and any counts of repeated searches, are from calculations in our DFT code, another code. On our DFT code's structures for 81 cases, VASP's barriers and energies differed from that code's by a mean 0.016 eV in r²SCAN+rVV10 (1.4% of their mean size), by 0.009 eV or less in HSE06-D3(BJ) and RPBE (under 1%), and by 0.031 eV in rev-vdW-DF2 (3%). In the 38 quickest of 64 cases that were repeated whole, r²SCAN+rVV10's values differed by a median 0.013 eV (1%). But three of those searches ended with another path or site, and had values up to fourfold, or 1.5 eV, apart. RPBE has no dispersion term, so can put a state that dispersion binds, as it does a large adsorbed molecule, far too high. The methods' agreement is therefore also counted without it. A value “on a cluster” is a hybrid's on the slab, corrected to the named method on a cluster that is cut from it, and so isn't independent of that hybrid's."}], "members": [{"member": "Al (monomer)", "note": "Its own record lists a doubt. It counts from a metastable hydroxide, unlike some other steps on grafted hydroxides, so a difference from those can be that of their forms. In such a lowest product the bridging O usually keeps an H, and the graft can gain a further bond to the surface, which the value includes.", "r²SCAN+rVV10": 0.57, "HSE06-D3(BJ)": 0.61, "rev-vdW-DF2": 0.46, "RPBE": 0.19}, {"member": "Ga", "note": "Its own record lists a doubt. It counts from a metastable hydroxide, unlike some other steps on grafted hydroxides, so a difference from those can be that of their forms. In such a lowest product the bridging O usually keeps an H, and the graft can gain a further bond to the surface, which the value includes.", "r²SCAN+rVV10": 0.76, "HSE06-D3(BJ)": 0.82, "rev-vdW-DF2": 0.64, "RPBE": 0.57}, {"member": "In", "note": "Its own record lists a doubt. It counts from a metastable hydroxide, unlike some other steps on grafted hydroxides, so a difference from those can be that of their forms. In such a lowest product the bridging O usually keeps an H, and the graft can gain a further bond to the surface, which the value includes.", "r²SCAN+rVV10": 0.64, "HSE06-D3(BJ)": 0.64, "rev-vdW-DF2": 0.5, "RPBE": 0.65, "ωB97M-V on a cluster": 0.87}], "agreement": {"margin": 0.03, "all methods but RPBE and ωB97M-V on a cluster": {"on_each_member's_sign": {"agree": 3, "disagree": 0}, "on_each_pair's_order": {"agree": 2, "disagree": 0, "too_close_to_tell": 1}}, "all methods": {"on_each_member's_sign": {"agree": 3, "disagree": 0}, "on_each_pair's_order": {"agree": 1, "disagree": 1, "too_close_to_tell": 1}}, "HSE06-D3(BJ) against r²SCAN+rVV10": {"on_each_member's_sign": {"agree": 3, "disagree": 0}, "on_each_pair's_order": {"agree": 2, "disagree": 0, "too_close_to_tell": 1}, "mean_difference": 0.0333, "mean_absolute_difference_as_percent_of_the_mean_size": 5.1, "mean_absolute_difference_in_changes_between_members_as_percent_of_their_mean_size": 31.6}, "rev-vdW-DF2 against r²SCAN+rVV10": {"on_each_member's_sign": {"agree": 3, "disagree": 0}, "on_each_pair's_order": {"agree": 3, "disagree": 0}, "mean_difference": -0.123, "mean_absolute_difference_as_percent_of_the_mean_size": 18.8, "mean_absolute_difference_in_changes_between_members_as_percent_of_their_mean_size": 15.8}, "RPBE against r²SCAN+rVV10": {"on_each_member's_sign": {"agree": 3, "disagree": 0}, "on_each_pair's_order": {"agree": 2, "disagree": 1}, "mean_difference": -0.187, "mean_absolute_difference_as_percent_of_the_mean_size": 29.4, "mean_absolute_difference_in_changes_between_members_as_percent_of_their_mean_size": 205.3}}}, {"quantity": "the saddle's energy from the gas, in eV", "methods_and_checks": [{"for": ["Al (monomer)", "Ga"], "about": "Plane-wave PAW DFT on slabs in VASP 6.6.1, with no zero-point terms. A learned potential proposed the structures, r²SCAN+rVV10 converged them, and any other method is a single point on those. This sort of step missed our check against measurements. Against 4 measured apparent activation energies, of silanes with silica's OH and of water with Al–CH₃, with zero-point terms added, r²SCAN+rVV10 was off by 0.27 eV on average (31% of their mean size), and too low in 2. On the same structures the error was 0.26 eV (30%) in HSE06-D3(BJ), 0.28 eV (33%) in rev-vdW-DF2, 0.48 eV (56%) in RPBE. Of 5 differences over 0.3 eV between those cases, r²SCAN+rVV10 had the right sign in 3, and was off by 0.45 eV (55%) on average. One reference was measured in supercritical CO₂, and one is our slope through two measured rates. No barrier of a metal precursor, or on a nitride, was checked. As a rough test of energies, one molecule's ligand exchanges in r²SCAN+rVV10 released this share of a whole cycle's measured heat, which includes the film's condensation: 72% for Al₂O₃. These checks, and any counts of repeated searches, are from calculations in our DFT code, another code. On our DFT code's structures for 81 cases, VASP's barriers and energies differed from that code's by a mean 0.016 eV in r²SCAN+rVV10 (1.4% of their mean size), by 0.009 eV or less in HSE06-D3(BJ) and RPBE (under 1%), and by 0.031 eV in rev-vdW-DF2 (3%). In the 38 quickest of 64 cases that were repeated whole, r²SCAN+rVV10's values differed by a median 0.013 eV (1%). But three of those searches ended with another path or site, and had values up to fourfold, or 1.5 eV, apart. RPBE has no dispersion term, so can put a state that dispersion binds, as it does a large adsorbed molecule, far too high. The methods' agreement is therefore also counted without it."}, {"for": ["In"], "about": "Plane-wave PAW DFT on slabs in VASP 6.6.1, with no zero-point terms. A learned potential proposed the structures, r²SCAN+rVV10 converged them, and any other method is a single point on those. This sort of step missed our check against measurements. Against 4 measured apparent activation energies, of silanes with silica's OH and of water with Al–CH₃, with zero-point terms added, r²SCAN+rVV10 was off by 0.27 eV on average (31% of their mean size), and too low in 2. On the same structures the error was 0.26 eV (30%) in HSE06-D3(BJ), 0.28 eV (33%) in rev-vdW-DF2, 0.48 eV (56%) in RPBE. Of 5 differences over 0.3 eV between those cases, r²SCAN+rVV10 had the right sign in 3, and was off by 0.45 eV (55%) on average. One reference was measured in supercritical CO₂, and one is our slope through two measured rates. No barrier of a metal precursor, or on a nitride, was checked. As a rough test of energies, one molecule's ligand exchanges in r²SCAN+rVV10 released this share of a whole cycle's measured heat, which includes the film's condensation: 72% for Al₂O₃. These checks, and any counts of repeated searches, are from calculations in our DFT code, another code. On our DFT code's structures for 81 cases, VASP's barriers and energies differed from that code's by a mean 0.016 eV in r²SCAN+rVV10 (1.4% of their mean size), by 0.009 eV or less in HSE06-D3(BJ) and RPBE (under 1%), and by 0.031 eV in rev-vdW-DF2 (3%). In the 38 quickest of 64 cases that were repeated whole, r²SCAN+rVV10's values differed by a median 0.013 eV (1%). But three of those searches ended with another path or site, and had values up to fourfold, or 1.5 eV, apart. RPBE has no dispersion term, so can put a state that dispersion binds, as it does a large adsorbed molecule, far too high. The methods' agreement is therefore also counted without it. A value “on a cluster” is a hybrid's on the slab, corrected to the named method on a cluster that is cut from it, and so isn't independent of that hybrid's."}], "members": [{"member": "Al (monomer)", "note": "Its own record lists a doubt. It counts from a metastable hydroxide, unlike some other steps on grafted hydroxides, so a difference from those can be that of their forms. In such a lowest product the bridging O usually keeps an H, and the graft can gain a further bond to the surface, which the value includes.", "r²SCAN+rVV10": -0.86, "HSE06-D3(BJ)": -0.75, "rev-vdW-DF2": -0.76, "RPBE": -0.05}, {"member": "Ga", "note": "Its own record lists a doubt. It counts from a metastable hydroxide, unlike some other steps on grafted hydroxides, so a difference from those can be that of their forms. In such a lowest product the bridging O usually keeps an H, and the graft can gain a further bond to the surface, which the value includes.", "r²SCAN+rVV10": -0.24, "HSE06-D3(BJ)": -0.11, "rev-vdW-DF2": -0.17, "RPBE": 0.57}, {"member": "In", "note": "Its own record lists a doubt. It counts from a metastable hydroxide, unlike some other steps on grafted hydroxides, so a difference from those can be that of their forms. In such a lowest product the bridging O usually keeps an H, and the graft can gain a further bond to the surface, which the value includes.", "r²SCAN+rVV10": -0.39, "HSE06-D3(BJ)": -0.34, "rev-vdW-DF2": -0.33, "RPBE": 0.65, "ωB97M-V on a cluster": -0.18}], "agreement": {"margin": 0.03, "all methods but RPBE and ωB97M-V on a cluster": {"on_each_member's_sign": {"agree": 3, "disagree": 0}, "on_each_pair's_order": {"agree": 3, "disagree": 0}}, "all methods": {"on_each_member's_sign": {"agree": 1, "disagree": 2}, "on_each_pair's_order": {"agree": 2, "disagree": 1}}, "HSE06-D3(BJ) against r²SCAN+rVV10": {"on_each_member's_sign": {"agree": 3, "disagree": 0}, "on_each_pair's_order": {"agree": 3, "disagree": 0}, "mean_difference": 0.0967, "mean_absolute_difference_as_percent_of_the_mean_size": 19.5, "mean_absolute_difference_in_changes_between_members_as_percent_of_their_mean_size": 12.9}, "rev-vdW-DF2 against r²SCAN+rVV10": {"on_each_member's_sign": {"agree": 3, "disagree": 0}, "on_each_pair's_order": {"agree": 3, "disagree": 0}, "mean_difference": 0.0767, "mean_absolute_difference_as_percent_of_the_mean_size": 15.4, "mean_absolute_difference_in_changes_between_members_as_percent_of_their_mean_size": 6.5}, "RPBE against r²SCAN+rVV10": {"on_each_member's_sign": {"agree": 1, "disagree": 2}, "on_each_pair's_order": {"agree": 2, "disagree": 1}, "mean_difference": 0.887, "mean_absolute_difference_as_percent_of_the_mean_size": 178.5, "mean_absolute_difference_in_changes_between_members_as_percent_of_their_mean_size": 37.1}}}, {"quantity": "the adsorption energy, in eV", "methods_and_checks": [{"for": ["Al (monomer)", "Ga"], "about": "Plane-wave PAW DFT on slabs in VASP 6.6.1, with no zero-point terms. A learned potential proposed the structures, r²SCAN+rVV10 converged them, and any other method is a single point on those. This sort of step missed our check against measurements. Against 4 measured apparent activation energies, of silanes with silica's OH and of water with Al–CH₃, with zero-point terms added, r²SCAN+rVV10 was off by 0.27 eV on average (31% of their mean size), and too low in 2. On the same structures the error was 0.26 eV (30%) in HSE06-D3(BJ), 0.28 eV (33%) in rev-vdW-DF2, 0.48 eV (56%) in RPBE. Of 5 differences over 0.3 eV between those cases, r²SCAN+rVV10 had the right sign in 3, and was off by 0.45 eV (55%) on average. One reference was measured in supercritical CO₂, and one is our slope through two measured rates. No barrier of a metal precursor, or on a nitride, was checked. As a rough test of energies, one molecule's ligand exchanges in r²SCAN+rVV10 released this share of a whole cycle's measured heat, which includes the film's condensation: 72% for Al₂O₃. These checks, and any counts of repeated searches, are from calculations in our DFT code, another code. On our DFT code's structures for 81 cases, VASP's barriers and energies differed from that code's by a mean 0.016 eV in r²SCAN+rVV10 (1.4% of their mean size), by 0.009 eV or less in HSE06-D3(BJ) and RPBE (under 1%), and by 0.031 eV in rev-vdW-DF2 (3%). In the 38 quickest of 64 cases that were repeated whole, r²SCAN+rVV10's values differed by a median 0.013 eV (1%). But three of those searches ended with another path or site, and had values up to fourfold, or 1.5 eV, apart. RPBE has no dispersion term, so can put a state that dispersion binds, as it does a large adsorbed molecule, far too high. The methods' agreement is therefore also counted without it."}, {"for": ["In"], "about": "Plane-wave PAW DFT on slabs in VASP 6.6.1, with no zero-point terms. A learned potential proposed the structures, r²SCAN+rVV10 converged them, and any other method is a single point on those. This sort of step missed our check against measurements. Against 4 measured apparent activation energies, of silanes with silica's OH and of water with Al–CH₃, with zero-point terms added, r²SCAN+rVV10 was off by 0.27 eV on average (31% of their mean size), and too low in 2. On the same structures the error was 0.26 eV (30%) in HSE06-D3(BJ), 0.28 eV (33%) in rev-vdW-DF2, 0.48 eV (56%) in RPBE. Of 5 differences over 0.3 eV between those cases, r²SCAN+rVV10 had the right sign in 3, and was off by 0.45 eV (55%) on average. One reference was measured in supercritical CO₂, and one is our slope through two measured rates. No barrier of a metal precursor, or on a nitride, was checked. As a rough test of energies, one molecule's ligand exchanges in r²SCAN+rVV10 released this share of a whole cycle's measured heat, which includes the film's condensation: 72% for Al₂O₃. These checks, and any counts of repeated searches, are from calculations in our DFT code, another code. On our DFT code's structures for 81 cases, VASP's barriers and energies differed from that code's by a mean 0.016 eV in r²SCAN+rVV10 (1.4% of their mean size), by 0.009 eV or less in HSE06-D3(BJ) and RPBE (under 1%), and by 0.031 eV in rev-vdW-DF2 (3%). In the 38 quickest of 64 cases that were repeated whole, r²SCAN+rVV10's values differed by a median 0.013 eV (1%). But three of those searches ended with another path or site, and had values up to fourfold, or 1.5 eV, apart. RPBE has no dispersion term, so can put a state that dispersion binds, as it does a large adsorbed molecule, far too high. The methods' agreement is therefore also counted without it. A value “on a cluster” is a hybrid's on the slab, corrected to the named method on a cluster that is cut from it, and so isn't independent of that hybrid's."}], "members": [{"member": "Al (monomer)", "note": "Its own record lists a doubt. It counts from a metastable hydroxide, unlike some other steps on grafted hydroxides, so a difference from those can be that of their forms. In such a lowest product the bridging O usually keeps an H, and the graft can gain a further bond to the surface, which the value includes.", "r²SCAN+rVV10": -1.44, "HSE06-D3(BJ)": -1.35, "rev-vdW-DF2": -1.22, "RPBE": -0.25}, {"member": "Ga", "note": "Its own record lists a doubt. It counts from a metastable hydroxide, unlike some other steps on grafted hydroxides, so a difference from those can be that of their forms. In such a lowest product the bridging O usually keeps an H, and the graft can gain a further bond to the surface, which the value includes.", "r²SCAN+rVV10": -1.0, "HSE06-D3(BJ)": -0.94, "rev-vdW-DF2": -0.81, "RPBE": 0.11}, {"member": "In", "note": "Its own record lists a doubt. It counts from a metastable hydroxide, unlike some other steps on grafted hydroxides, so a difference from those can be that of their forms. In such a lowest product the bridging O usually keeps an H, and the graft can gain a further bond to the surface, which the value includes.", "r²SCAN+rVV10": -1.03, "HSE06-D3(BJ)": -0.98, "rev-vdW-DF2": -0.83, "RPBE": 0.16, "ωB97M-V on a cluster": -1.05}], "agreement": {"margin": 0.03, "all methods but RPBE and ωB97M-V on a cluster": {"on_each_member's_sign": {"agree": 3, "disagree": 0}, "on_each_pair's_order": {"agree": 2, "disagree": 0, "too_close_to_tell": 1}}, "all methods": {"on_each_member's_sign": {"agree": 1, "disagree": 2}, "on_each_pair's_order": {"agree": 2, "disagree": 1}}, "HSE06-D3(BJ) against r²SCAN+rVV10": {"on_each_member's_sign": {"agree": 3, "disagree": 0}, "on_each_pair's_order": {"agree": 2, "disagree": 0, "too_close_to_tell": 1}, "mean_difference": 0.0667, "mean_absolute_difference_as_percent_of_the_mean_size": 5.8, "mean_absolute_difference_in_changes_between_members_as_percent_of_their_mean_size": 9.1}, "rev-vdW-DF2 against r²SCAN+rVV10": {"on_each_member's_sign": {"agree": 3, "disagree": 0}, "on_each_pair's_order": {"agree": 2, "disagree": 0, "too_close_to_tell": 1}, "mean_difference": 0.203, "mean_absolute_difference_as_percent_of_the_mean_size": 17.6, "mean_absolute_difference_in_changes_between_members_as_percent_of_their_mean_size": 6.8}, "RPBE against r²SCAN+rVV10": {"on_each_member's_sign": {"agree": 1, "disagree": 2}, "on_each_pair's_order": {"agree": 2, "disagree": 0, "too_close_to_tell": 1}, "mean_difference": 1.16, "mean_absolute_difference_as_percent_of_the_mean_size": 100.6, "mean_absolute_difference_in_changes_between_members_as_percent_of_their_mean_size": 18.2}}}, {"quantity": "the reaction energy, in eV", "methods_and_checks": [{"for": ["Al (monomer)", "Ga"], "about": "Plane-wave PAW DFT on slabs in VASP 6.6.1, with no zero-point terms. A learned potential proposed the structures, r²SCAN+rVV10 converged them, and any other method is a single point on those. This sort of step missed our check against measurements. Against 4 measured apparent activation energies, of silanes with silica's OH and of water with Al–CH₃, with zero-point terms added, r²SCAN+rVV10 was off by 0.27 eV on average (31% of their mean size), and too low in 2. On the same structures the error was 0.26 eV (30%) in HSE06-D3(BJ), 0.28 eV (33%) in rev-vdW-DF2, 0.48 eV (56%) in RPBE. Of 5 differences over 0.3 eV between those cases, r²SCAN+rVV10 had the right sign in 3, and was off by 0.45 eV (55%) on average. One reference was measured in supercritical CO₂, and one is our slope through two measured rates. No barrier of a metal precursor, or on a nitride, was checked. As a rough test of energies, one molecule's ligand exchanges in r²SCAN+rVV10 released this share of a whole cycle's measured heat, which includes the film's condensation: 72% for Al₂O₃. These checks, and any counts of repeated searches, are from calculations in our DFT code, another code. On our DFT code's structures for 81 cases, VASP's barriers and energies differed from that code's by a mean 0.016 eV in r²SCAN+rVV10 (1.4% of their mean size), by 0.009 eV or less in HSE06-D3(BJ) and RPBE (under 1%), and by 0.031 eV in rev-vdW-DF2 (3%). In the 38 quickest of 64 cases that were repeated whole, r²SCAN+rVV10's values differed by a median 0.013 eV (1%). But three of those searches ended with another path or site, and had values up to fourfold, or 1.5 eV, apart. RPBE has no dispersion term, so can put a state that dispersion binds, as it does a large adsorbed molecule, far too high. The methods' agreement is therefore also counted without it."}, {"for": ["In"], "about": "Plane-wave PAW DFT on slabs in VASP 6.6.1, with no zero-point terms. A learned potential proposed the structures, r²SCAN+rVV10 converged them, and any other method is a single point on those. This sort of step missed our check against measurements. Against 4 measured apparent activation energies, of silanes with silica's OH and of water with Al–CH₃, with zero-point terms added, r²SCAN+rVV10 was off by 0.27 eV on average (31% of their mean size), and too low in 2. On the same structures the error was 0.26 eV (30%) in HSE06-D3(BJ), 0.28 eV (33%) in rev-vdW-DF2, 0.48 eV (56%) in RPBE. Of 5 differences over 0.3 eV between those cases, r²SCAN+rVV10 had the right sign in 3, and was off by 0.45 eV (55%) on average. One reference was measured in supercritical CO₂, and one is our slope through two measured rates. No barrier of a metal precursor, or on a nitride, was checked. As a rough test of energies, one molecule's ligand exchanges in r²SCAN+rVV10 released this share of a whole cycle's measured heat, which includes the film's condensation: 72% for Al₂O₃. These checks, and any counts of repeated searches, are from calculations in our DFT code, another code. On our DFT code's structures for 81 cases, VASP's barriers and energies differed from that code's by a mean 0.016 eV in r²SCAN+rVV10 (1.4% of their mean size), by 0.009 eV or less in HSE06-D3(BJ) and RPBE (under 1%), and by 0.031 eV in rev-vdW-DF2 (3%). In the 38 quickest of 64 cases that were repeated whole, r²SCAN+rVV10's values differed by a median 0.013 eV (1%). But three of those searches ended with another path or site, and had values up to fourfold, or 1.5 eV, apart. RPBE has no dispersion term, so can put a state that dispersion binds, as it does a large adsorbed molecule, far too high. The methods' agreement is therefore also counted without it. A value “on a cluster” is a hybrid's on the slab, corrected to the named method on a cluster that is cut from it, and so isn't independent of that hybrid's."}], "members": [{"member": "Al (monomer)", "note": "Its own record lists a doubt. It counts from a metastable hydroxide, unlike some other steps on grafted hydroxides, so a difference from those can be that of their forms. In such a lowest product the bridging O usually keeps an H, and the graft can gain a further bond to the surface, which the value includes.", "r²SCAN+rVV10": -3.54, "HSE06-D3(BJ)": -3.41, "rev-vdW-DF2": -3.31, "RPBE": -2.7}, {"member": "Ga", "note": "Its own record lists a doubt. It counts from a metastable hydroxide, unlike some other steps on grafted hydroxides, so a difference from those can be that of their forms. In such a lowest product the bridging O usually keeps an H, and the graft can gain a further bond to the surface, which the value includes.", "r²SCAN+rVV10": -2.66, "HSE06-D3(BJ)": -2.53, "rev-vdW-DF2": -2.46, "RPBE": -1.84}, {"member": "In", "note": "Its own record lists a doubt. It counts from a metastable hydroxide, unlike some other steps on grafted hydroxides, so a difference from those can be that of their forms. In such a lowest product the bridging O usually keeps an H, and the graft can gain a further bond to the surface, which the value includes.", "r²SCAN+rVV10": -2.8, "HSE06-D3(BJ)": -2.65, "rev-vdW-DF2": -2.6, "RPBE": -1.95}], "agreement": {"margin": 0.03, "all methods but RPBE": {"on_each_member's_sign": {"agree": 3, "disagree": 0}, "on_each_pair's_order": {"agree": 3, "disagree": 0}}, "all methods": {"on_each_member's_sign": {"agree": 3, "disagree": 0}, "on_each_pair's_order": {"agree": 3, "disagree": 0}}, "HSE06-D3(BJ) against r²SCAN+rVV10": {"on_each_member's_sign": {"agree": 3, "disagree": 0}, "on_each_pair's_order": {"agree": 3, "disagree": 0}, "mean_difference": 0.137, "mean_absolute_difference_as_percent_of_the_mean_size": 4.6, "mean_absolute_difference_in_changes_between_members_as_percent_of_their_mean_size": 2.3}, "rev-vdW-DF2 against r²SCAN+rVV10": {"on_each_member's_sign": {"agree": 3, "disagree": 0}, "on_each_pair's_order": {"agree": 3, "disagree": 0}, "mean_difference": 0.21, "mean_absolute_difference_as_percent_of_the_mean_size": 7.0, "mean_absolute_difference_in_changes_between_members_as_percent_of_their_mean_size": 3.4}, "RPBE against r²SCAN+rVV10": {"on_each_member's_sign": {"agree": 3, "disagree": 0}, "on_each_pair's_order": {"agree": 3, "disagree": 0}, "mean_difference": 0.837, "mean_absolute_difference_as_percent_of_the_mean_size": 27.9, "mean_absolute_difference_in_changes_between_members_as_percent_of_their_mean_size": 3.4}}}]}